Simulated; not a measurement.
{"formula": "NiIn2S4", "space_group": "Imma", "property": "surface energy and band edges", "of": {"face": "(0 1 1)", "terminations": ["In, with In at 0.71 Å and 4 S at 1.69 Å beneath it as cut", "In, with 4 S at 0.98 Å beneath it as cut"]}, "method": {"name": "r²SCAN on a slab, with HSE06 for the band edges that are marked so", "program": "dft"}, "notes": ["The cut breaks 10.4 In–S (2.49 to 2.60 Å) bonds per nm², for the two new faces together.", "The slab's two sides differ, so its energy and stress are their means, and any pair of numbers is in the order of the terminations.", "The slab is bare and stoichiometric. A learned potential (PET-OMat) chose its cut and starting positions, from which r²SCAN relaxed it, with its middle held.", "The remaining notes are on the crystal's structure and ground state.", "r²SCAN can choose the wrong magnetic order, or give one to a crystal that really has none."], "caution": "Some of these results are doubtful; see the notes after them.", "structure": {"cell": {"a": 7.426, "b": 7.523, "c": 10.489}, "sites": [["Ni", "4c", 0.25, 0.25, 0.25], ["In", "4a", 0, 0, 0], ["In", "4e", 0, 0.25, 0.6332], ["S", "8h", 0, 0.0349, 0.2458], ["S", "8i", 0.2407, 0.25, 0.018]], "relaxed_in": "r²SCAN", "starting_structure": "a calculated one from the Materials Project", "slab": {"atoms": 84, "thickness_A": 18.3, "surface_cell": {"a": 7.43, "b": 12.91, "gamma": 90.0}}}, "values": {"mean_surface_energy_J_per_m2": null, "ionisation_energy_eV": null, "electron_affinity_eV": null}, "ground_state": {"method": "r²SCAN", "program": "dft", "energy_above_hull_meV_per_atom": 0, "magnetic_order": "antiferromagnetic"}, "notes_on_the_results": {"notes": ["The slab, or the cell that it's set against, may not have kept the crystal's state of spins and orbitals, since the slab has under a quarter of that cell's gap. So its figures are unreliable, and none is given as a value.", "The remaining notes are on the crystal's structure and ground state.", "Without a U, the gap in r²SCAN of a compound with moments on an open d shell can be several times too narrow."], "on_the_method": {"known_error": "None applies, since it gives no value."}}, "run_times": {"this_property": ["The learned potential PET-OMat, first guess at the structure, which DFT may not use (28 atoms): 13 s on 4 vCPUs (AMD EPYC).", "The learned potential PET-OMat, screening and relaxations of candidate slabs, 4 runs: from 80 s (at most 96 atoms, 1 face) to 8.0 min (at most 200 atoms, 5 faces) on 16 vCPUs (AMD EPYC), summing to 14 min.", "r²SCAN relaxation in a fixed cell, 11 runs (spin-polarised, cell with vacuum): from 54 s (56 atoms, 6 k-points, 5 steps) to 22 min (112 atoms, 15 k-points, 7 steps) on 16 vCPUs (Intel Xeon), summing to 69 min.", "r²SCAN single point, 22 runs (spin-polarised): from 11 s (28 atoms, 3×3×3 k-mesh) to 12 min (112 atoms, 6 k-points, cell with vacuum) on 16 vCPUs, summing to 60 min.", "r²SCAN single point, 2 runs (112 atoms, 32 k-points, spin-polarised, cell with vacuum): 9.9 to 10 min each on 32 vCPUs.", "r²SCAN single point with band energies, 3 runs (84 atoms, spin-polarised, cell with vacuum): from 6.9 min (9 k-points, bands at 12 k-points) to 13 min (40 k-points, bands at 17 k-points) on 16 vCPUs (Intel Xeon), summing to 31 min.", "r²SCAN single point with band energies (28 atoms, 18 k-points, bands at 1 k-point, spin-polarised): 16 s on 4 vCPUs (AMD EPYC).", "HSE06 single point with band energies (28 atoms, 18 k-points, bands at 4 k-points, spin-polarised): 60 s on 32 vCPUs (Intel Xeon).", "HSE06 single point, 4 runs (56 atoms, spin-polarised, cell with vacuum): from 9.9 min (4 k-points) to 32 min (6 k-points) on 16 vCPUs (Intel Xeon), summing to 81 min.", "Together these used 79 vCPU-hours.", "These runs were for 5 cuts of its faces together."]}}